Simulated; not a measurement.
{"formula": "Eu2Mo3O10(SeO3)2·H2O", "space_group": "P2_1/m", "property": "plasma frequency and Fermi velocity", "method": {"name": "r²SCAN", "program": "The DFT code and BoltzTraP2 26.3.1", "known_error": "In our tests on 28 metals, its plasma frequencies missed the measured ones by 13% in the median and were mostly too high, most of all in the magnets Fe and FeSn, at 1.7 and 2.6 times the measured."}, "notes": ["BoltzTraP2 interpolated the bands from 441 irreducible k-points. The sums over the Fermi surface are at 300 K, without spin–orbit coupling, averaged over magnetic domains. The plasma frequency is Drude's, unscreened. All electrons are taken to have one mean free path λ, which isn't calculated. Correlations that make electrons heavier are left out.", "r²SCAN puts europium's filled 4f states too high, so the real crystal may be a semiconductor, with no Fermi surface.", "These are the figures of the magnetic order that is given, and can change much with that order.", "The remaining notes are on the crystal's structure and ground state.", "r²SCAN can make the volume of a compound of divalent Eu 5% too small. It also binds trivalent Eu too weakly, by about 0.6 eV for each Eu atom beyond its usual error, in our test against measurement.", "r²SCAN can choose the wrong magnetic order in a metal."], "caution": "Some of these results are doubtful; see the notes after them.", "values": {"plasma_frequency_eV": 0.2, "rms_fermi_velocity_1e5_m_per_s": 0.42, "resistivity_times_mean_free_path_1e-16_ohm_m2": 710, "lowest_plasma_frequency_eV": 0.07, "highest_plasma_frequency_eV": 0.24, "resistivity_times_mean_free_path_along_best_axis_1e-16_ohm_m2": 528, "resistivity_times_mean_free_path_along_worst_axis_1e-16_ohm_m2": null, "spin_polarisation_of_current_percent": 99}, "structure": {"cell": {"a": 6.867, "b": 7.263, "c": 14.278, "beta": 99.62}, "sites": [["Eu", "2e", 0.1233, 0.25, 0.0417], ["Eu", "2e", 0.7483, 0.25, 0.6205], ["Mo", "2e", 0.6384, 0.25, 0.1687], ["Mo", "4f", 0.2828, 0.0046, 0.639], ["H", "4f", 0.2533, 0.1442, 0.853], ["Se", "2e", 0.2591, 0.25, 0.3117], ["Se", "2e", 0.7069, 0.25, 0.8856], ["O", "2e", 0.2037, 0.25, 0.8846], ["O", "2e", 0.3123, 0.25, 0.2004], ["O", "2e", 0.3944, 0.25, 0.6345], ["O", "2e", 0.488, 0.25, 0.0576], ["O", "2e", 0.7332, 0.25, 0.3238], ["O", "2e", 0.78, 0.25, 0.7793], ["O", "2e", 0.8774, 0.25, 0.142], ["O", "4f", 0.0459, 0.0707, 0.6489], ["O", "4f", 0.1549, 0.5747, 0.0552], ["O", "4f", 0.2563, 0.561, 0.5207], ["O", "4f", 0.3736, 0.5075, 0.7859], ["O", "4f", 0.3945, 0.0628, 0.3583]], "relaxed_in": "r²SCAN", "starting_structure": "a measured one from the Crystallography Open Database"}, "ground_state": {"method": "r²SCAN", "program": "dft", "energy_above_hull_meV_per_atom": 0, "magnetic_order": "ferromagnetic", "kind_of_order_is_decided_in_this_method": false}, "notes_on_the_results": {"notes": ["The plasma frequency is 0.24 eV along a, 0.24 along b and 0.07 normal to the ab plane, with a root mean square of 0.20.", "The resistivity times λ is 528 × 10⁻¹⁶ Ω m² along b, 545 at 2° from a and 2000 at 2° from the normal to the ab plane, with a harmonic mean of 710. A product of over 999 isn't given as a value, since it is only rough, and the k-mesh's noise can make it far too low.", "The mean plasma frequency is 0.20 eV for the majority spin and 0.01 eV for the minority spin, which add in squares. In these sums the two spins have 0.12 and 0.00 states per eV and atom. With one relaxation time, the current's spin polarisation is 99%, in favour of the majority spin.", "A plasma frequency under 0.2 eV may be mostly the k-mesh's noise.", "The remaining notes are on the crystal's structure and ground state.", "Its Eu has a moment of about 6 μB, which marks it as trivalent, or nearly so. The real trivalent ion has no moment in its ground state, since its orbital moment, which is left out here, cancels its spin. r²SCAN also puts its one empty majority-spin 4f level at or just above the Fermi level, which closes any real gap or makes it far too narrow.", "The magnetic order is undecided, since the lowest states are too close to rank with confidence.", "A distortion to a lower symmetry strains the crystal by up to 0.3% and shifts atoms by up to 0.06 Å, which is averaged out in the structure that is given.", "The ground state's Fermi level lies about 0.3 eV below a gap of about 1.6 eV, with 4 holes between them for every 52 atoms. r²SCAN puts europium's filled 4f states too high, which often closes a gap, and then makes its magnetic order unreliable. In that functional the crystal's electrons nearly fill whole bands, so the real one may well be a semiconductor."]}, "run_times": {"this_property": ["r²SCAN single point with band energies, 9 runs (52 atoms, 140 k-points, spin-polarised): from 4.3 min (bands at 61 k-points) to 9.5 min (bands at 160 k-points) on 16 vCPUs, summing to 69 min.", "BoltzTraP2, band interpolation and Boltzmann transport, 3 runs (52 atoms, 9 bands): from 2 s (61 irreducible k-points) to 2 s (441 irreducible k-points) on 4 vCPUs (AMD EPYC), summing to 6 s.", "Together these used 18 vCPU-hours."]}}